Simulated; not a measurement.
{"formula": "Ag2WO4", "space_group": "Pnnm", "property": "a calculation that gave no result", "of": "the optical frequencies, with the atoms that move in each", "method": {"name": "lattice dynamics at Γ, starting from the crystal as relaxed in MS2", "program": "VASP 6.6.1", "in_general": "The harmonic frequencies at the zone centre of the primitive cell are calculated in the ground state's own method and magnetic order, for a metal or an insulator. They leave out the longitudinal shift, anharmonicity and the rest of the zone, so they can't show that a crystal is stable. Against 15 or more crystals' measurements, r²SCAN's and HSE06's highest frequency was typically 2 or 3% off, more if soft. Our DFT code gives the force constants, or VASP the forces on displaced atoms, from which our own scripts take them. The scripts impose the crystal's symmetry and the acoustic sum rule, and find the modes."}, "notes": ["Its times may leave out other runs that it had begun."], "structure": {"cell": {"a": 5.764, "b": 11.065, "c": 11.823}, "sites": [["Ag", "2a", 0, 0, 0], ["Ag", "2c", 0, 0.5, 0], ["Ag", "4e", 0, 0, 0.3733], ["Ag", "8h", 0.038, 0.2369, 0.1815], ["W", "4f", 0, 0.5, 0.3496], ["W", "4g", 0.4366, 0.7547, 0], ["O", "4g", 0.1584, 0.6747, 0], ["O", "4g", 0.3607, 0.0929, 0], ["O", "8h", 0.0981, 0.8095, 0.3821], ["O", "8h", 0.1878, 0.58, 0.2562], ["O", "8h", 0.216, 0.3752, 0.3863]], "relaxed_in": "MS2", "starting_structure": "a calculated one from the Materials Project"}, "notes_on_the_results": {"notes": ["It was stopped before it finished."]}, "run_times": {"this_calculation": ["VASP, MS2 forces in one displaced cell for Γ phonons, 79 runs (56 atoms, 24 k-points): 36 to 88 min each on 16 vCPUs, summing to 76 h."]}}